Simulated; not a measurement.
{"formula": "NH4VO2(HPO4)", "space_group": "Pca2_1", "property": "band gap under pressure", "method": {"name": "r²SCAN+rVV10, from cells of slightly less and more volume with the shape and atoms relaxed, at 0 K", "program": "dft", "known_error": "In our tests of r²SCAN on nine mostly stiff crystals without moments, the gap's dE/d ln V was on average 1.0 eV from the measured one and its dE/dP 7 meV per GPa, though a soft crystal's error per GPa can be many times that."}, "notes": ["Its molecules, chains or layers are only weakly bound to one another, so the modulus, and any slope per GPa, is rough.", "The remaining notes are on the crystal's structure and ground state.", "In our tests on thirteen oxides of pentavalent V, the gap in r²SCAN was from 13% narrower than the measured one to 30% wider, and more often wider."], "caution": "Some of these results are doubtful; see the notes after them.", "structure": {"cell": {"a": 6.753, "b": 8.59, "c": 9.129}, "sites": [["N", "4a", 0.2277, 0.2035, 0], ["H", "4a", 0.1232, 0.1801, 0.4903], ["H", "4a", 0.1631, 0.2256, 0.9004], ["H", "4a", 0.1618, 0.1067, 0.0448], ["H", "4a", 0.2101, 0.2981, 0.0682], ["H", "4a", 0.2257, 0.9082, 0.9039], ["V", "4a", 0.0337, 0.5193, 0.7616], ["P", "4a", 0.1857, 0.8081, 0.1937], ["O", "4a", 0.019, 0.7034, 0.2545], ["O", "4a", 0.0405, 0.5461, 0.9333], ["O", "4a", 0.1203, 0.7132, 0.6816], ["O", "4a", 0.1265, 0.8841, 0.0516], ["O", "4a", 0.2097, 0.4474, 0.2075], ["O", "4a", 0.2177, 0.9428, 0.3065]], "relaxed_in": "r²SCAN+rVV10", "starting_structure": "a measured one from the Crystallography Open Database"}, "values": {"gap_slope_with_pressure_meV_per_GPa": -19.0, "gap_slope_with_log_volume_eV": 0.67, "least_direct_gap_slope_with_log_volume_eV": 0.67, "hydrostatic_bulk_modulus_GPa": 35.1}, "ground_state": {"method": "r²SCAN+rVV10", "program": "dft", "energy_above_hull_meV_per_atom": 6, "band_gap_eV": 2.7, "magnetic_order": "none"}, "notes_on_the_results": {"notes": ["With 2% less and more volume (steps of 0.02 in ln V), and the shape and atoms relaxed, the pressure changes by +0.73 and −0.67 GPa, which is a bulk modulus of 35.1 GPa. Each 1% of volume changes a by 0.09%, b by 0.41% and c by 0.50%.", "The r²SCAN+rVV10 gap changes by −14 meV when squeezed and by +13 meV when stretched, so dE/d ln V is 0.67 eV and dE/dP is −19.0 meV per GPa.", "The gap stays direct, so the least direct gap has nearly the same slope.", "A slope of under 1 eV in the volume is within the method's error, so even its sign is unsure."]}, "run_times": {"this_property": ["r²SCAN+rVV10 relaxation in a fixed cell, 6 runs (56 atoms, 72 k-points): from 31 s (5 steps) to 2.7 min (9 steps) on 16 vCPUs, summing to 7.7 min.", "r²SCAN+rVV10 single point with band energies, 3 runs (56 atoms, 24 k-points, bands at 46 k-points): 36 to 45 s each on 16 vCPUs (Intel Xeon), summing to 2.0 min.", "Together these used 2.6 vCPU-hours."]}}